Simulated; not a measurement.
{"formula": "TlErP2Se6", "space_group": "P2_1", "property": "electronic permittivity and Born charges", "method": {"name": "HSE06 perturbation theory, with the ions held, on the structure from r²SCAN+rVV10", "program": "our DFT code", "known_error": "In our tests of HSE06 on 19 crystals without moments, the electronic permittivity was typically 2% from the measured one, and at worst 35% too low, but no tested crystal had 4f in the core."}, "notes": ["The structure's stability wasn't tested in HSE06.", "The values leave out spin–orbit coupling.", "The remaining notes are on the crystal's structure and ground state.", "Er is calculated as trivalent, with its 4f electrons held in the core, so their moment and levels are left out. Its PAW file is pslibrary's, regenerated with an added f projector that was set by agreement with VASP.", "The gap in r²SCAN+rVV10 is typically 20 to 30% too narrow, by our tests.", "The ground state's values with spin–orbit coupling are our DFT code's without it, plus the changes that VASP finds in r²SCAN, since our DFT code can't add it with our PAW files that hold 4f electrons in the core."], "caution": "Some of these results are doubtful; see the notes after them.", "values": {"electronic_permittivity": null, "refractive_index": null, "principal_refractive_indices": null, "birefringence": null, "reflectance_below_the_gap": null, "electronic_polarisability_Å3_per_formula_unit": null, "electronic_permittivity_tensor": null, "born_charges_e": null}, "structure": {"cell": {"a": 6.729, "b": 7.481, "c": 10.188, "beta": 90.87}, "sites": [["Tl", "2a", 0.1787, 0, 0.491], ["Er", "2a", 0.2853, 0.776, 0.9981], ["P", "2a", 0.186, 0.2858, 0.8233], ["P", "2a", 0.3142, 0.5068, 0.7028], ["Se", "2a", 0.094, 0.6905, 0.2587], ["Se", "2a", 0.1011, 0.7204, 0.7315], ["Se", "2a", 0.1248, 0.4136, 0.0157], ["Se", "2a", 0.354, 0.4113, 0.5077], ["Se", "2a", 0.4261, 0.084, 0.8309], ["Se", "2a", 0.4262, 0.0868, 0.171]], "relaxed_in": "r²SCAN+rVV10", "starting_structure": "a calculated one from the Materials Project"}, "ground_state": {"method": "r²SCAN+rVV10", "program": "our DFT code", "energy_above_hull_meV_per_atom": 0, "magnetic_order_without_4f_moments": "none"}, "notes_on_the_results": {"notes": ["The numbers that follow are only as calculated, and are too unsure to count as results. The response to a field didn't converge with the k-points of our usual mesh, and a run on a finer one gave no result.", "Electronic permittivity ε∞, with the ions held: 6.75 along b, and from 6.88 to 7.13 in the plane of a and c, with a mean of 6.92. Well below the gap and above the vibrations, the mean gives a refractive index of 2.631, and the birefringence is 0.072.", "Born charges in e, as means over directions, with their range over an element's sites: Tl +2.14, Er +3.54, P +1.60 to +1.93, Se −1.76 to −1.34."]}, "run_times": {"this_property": ["Our DFT code, HSE06 single point (20 atoms, 12 k-points): 4.2 min on 16 vCPUs (Intel Xeon).", "Our DFT code, HSE06 DFPT permittivity and Born charges with their ground state (20 atoms, 12 k-points): 18 min on 32 vCPUs (Intel Xeon).", "Our DFT code, r²SCAN DFPT permittivity and Born charges with their ground state, 2 runs (20 atoms): 2.7 min (12 k-points) and 11 min (36 k-points, 4×4×4 k-mesh for the field's response in a reduced basis) on 16 vCPUs (Intel Xeon).", "Our DFT code, HSE06 DFPT permittivity and Born charges with their ground state, unfinished (20 atoms, 36 k-points): 10 h on 32 vCPUs (Intel Xeon).", "Together these used 334 vCPU-hours."]}}